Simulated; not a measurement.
{"formula": "Ba4Bi3F17", "space_group": "P1", "property": "refractive index and optical absorption", "method": {"name": "r²SCAN by independent particles, moved to HSE06's gap, without excitons, local fields, phonons or spin–orbit coupling", "program": "dft", "known_error": "In our tests on 54 crystals with direct gaps over 1.2 eV, it missed the refractive index measured below the gap by 3% on average, while Abbe numbers were about a quarter too high, and absorption near the edge was often only half the measured."}, "notes": ["If p, d or f levels of Bi form a band edge, spin–orbit coupling mixes them, which can brighten a weak or forbidden transition, though not one that parity forbids, and can shrink the spread between polarisations.", "The onsets share the error of HSE06's gap. In our tests on 56 compounds of Tl, Pb or Bi, HSE06 without spin–orbit coupling missed the measured gap by 0.5 eV on average, and was usually too wide.", "Coordinates of k are in the reciprocal axes of the conventional cell.", "The remaining notes are on the crystal's structure and ground state.", "Without spin–orbit coupling, the gap in r²SCAN of a compound of Pb, Bi or Po can be far wider than the real one, as it is in PbTe and Bi₂Te₃.", "With spin–orbit coupling a gap in r²SCAN is usually too narrow, so it needn't be nearer the real one than the gap without."], "caution": "Some of these results are doubtful; see the notes after them.", "structure": {"cell": {"a": 9.43, "b": 9.477, "c": 9.53, "alpha": 72.69, "beta": 72.76, "gamma": 72.93}, "sites": [["Ba", "1a", 0, 0, 0], ["Ba", "1a", 0.0394, 0.6259, 0.791], ["Ba", "1a", 0.1968, 0.9508, 0.3683], ["Ba", "1a", 0.2467, 0.5773, 0.1722], ["Ba", "1a", 0.3677, 0.2018, 0.9396], ["Ba", "1a", 0.4191, 0.8372, 0.7455], ["Ba", "1a", 0.5709, 0.1577, 0.3276], ["Ba", "1a", 0.6165, 0.7824, 0.1115], ["Bi", "1a", 0.1219, 0.2722, 0.5979], ["Bi", "1a", 0.4618, 0.5055, 0.5209], ["Bi", "1a", 0.6911, 0.425, 0.8978], ["Bi", "1a", 0.7808, 0.0663, 0.671], ["Bi", "1a", 0.8422, 0.7349, 0.4421], ["Bi", "1a", 0.9254, 0.3511, 0.2187], ["F", "1a", 0.0396, 0.0467, 0.6725], ["F", "1a", 0.0479, 0.8139, 0.2694], ["F", "1a", 0.0506, 0.5437, 0.5105], ["F", "1a", 0.0977, 0.1521, 0.1317], ["F", "1a", 0.1226, 0.2832, 0.3431], ["F", "1a", 0.1315, 0.4352, 0.0371], ["F", "1a", 0.171, 0.7472, 0.9208], ["F", "1a", 0.2314, 0.1038, 0.7955], ["F", "1a", 0.2624, 0.4039, 0.7012], ["F", "1a", 0.288, 0.7154, 0.6022], ["F", "1a", 0.3127, 0.8894, 0.0546], ["F", "1a", 0.3294, 0.0623, 0.5109], ["F", "1a", 0.3506, 0.3845, 0.413], ["F", "1a", 0.3827, 0.6791, 0.3189], ["F", "1a", 0.4477, 0.0321, 0.1936], ["F", "1a", 0.4831, 0.346, 0.0776], ["F", "1a", 0.5055, 0.4837, 0.7663], ["F", "1a", 0.5211, 0.6265, 0.9786], ["F", "1a", 0.5655, 0.2349, 0.6089], ["F", "1a", 0.573, 0.9713, 0.8394], ["F", "1a", 0.6019, 0.6942, 0.4552], ["F", "1a", 0.6511, 0.4371, 0.3142], ["F", "1a", 0.6645, 0.9348, 0.5453], ["F", "1a", 0.7065, 0.174, 0.8752], ["F", "1a", 0.7568, 0.6334, 0.7144], ["F", "1a", 0.7626, 0.9102, 0.233], ["F", "1a", 0.7983, 0.244, 0.1051], ["F", "1a", 0.8152, 0.535, 0.0157], ["F", "1a", 0.8529, 0.8692, 0.8865], ["F", "1a", 0.8638, 0.3084, 0.5902], ["F", "1a", 0.8667, 0.1338, 0.3947], ["F", "1a", 0.914, 0.5937, 0.2555], ["F", "1a", 0.9549, 0.8435, 0.5646], ["F", "1a", 0.9722, 0.3331, 0.8182]], "relaxed_in": "r²SCAN", "starting_structure": "a calculated one from the Materials Project"}, "values": {"refractive_index_at_long_wavelengths": 1.69, "electronic_permittivity": 2.84, "refractive_index_at_589_nm": 1.7, "birefringence_at_long_wavelengths": 0.004, "birefringence_at_589_nm": 0.004, "abbe_number": 51, "onset_of_direct_absorption_at_1_per_μm_eV": 6.53, "onset_above_band_gap_eV": 0.06, "onset_of_direct_absorption_at_10_per_μm_eV": 6.8, "direct_absorption_at_589_nm_per_μm": 0, "efficiency_of_an_ideal_solar_cell_0.5_μm_thick_by_direct_absorption_percent": 0.0}, "ground_state": {"method": "r²SCAN", "program": "dft", "energy_above_hull_meV_per_atom": 0, "magnetic_order": "none"}, "notes_on_the_results": {"notes": ["Every transition is moved up by 0.92 eV, which makes the least direct gap 6.47 eV, as in HSE06. That is also its band gap.", "The transition across r²SCAN's least direct gap, at the zone-boundary point k = (0.5, 0, 0), is weak: its Kane energy 2|p|²/m is 0.03 eV, as a mean over polarisations. The first transition at that point whose mean Kane energy is 1 eV or more lies 0.39 eV higher.", "Some polarisation reaches 1 per μm at 6.50 eV, and at 6.60 eV all of them do, a spread of 0.10 eV. The first polarisation lies at 35° from b and the last nearly perpendicular to the ab plane, 85° apart.", "Up to 13 eV, the mean ε₂, smoothed by 0.1 eV, has peaks of 2.5 at 7.5 eV and 3.1 at 9.5 eV.", "Spin–orbit coupling, which is left out, narrows the least direct gap by 1.01 eV, and may move the onsets by as much.", "The remaining notes are on the crystal's structure and ground state.", "The ground state's band edges weren't searched for again with spin–orbit coupling, so its gap with that may be too wide."]}, "run_times": {"this_property": ["HSE06 single point with band energies (48 atoms, 8 k-points, bands at 4 k-points): 75 s on 32 vCPUs (AMD EPYC).", "r²SCAN single point with independent-particle optics (48 atoms, 3×3×3 k-mesh, 410 bands, k·p interpolation between the k-points): 2.5 min on 16 vCPUs (AMD EPYC).", "r²SCAN single point with independent-particle optics (48 atoms, 3×3×3 k-mesh, 1 k-point for the optics, 144 empty bands): 93 s on 16 vCPUs (AMD EPYC).", "Together these used 1.8 vCPU-hours."]}}